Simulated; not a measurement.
{"formula": "WH2Br6", "space_group": "C2/c", "property": "magnetic ground state among collinear orders", "method": {"name": "r²SCAN+U+rVV10 (U = 3 eV on W)", "program": "dft", "known_error": "On oxides and halides with a U in our tests, it told rightly whether a magnet has a net moment or is an antiferromagnet in 158 of 184, missed measured ordered moments by 0.3 μB on average, and gave an order to 10 of 11 that really have none. Its competing phases and elements may have used any of our builds. Put on one zero, their energies agreed within 0.13 meV per atom in nine of ten, but about one magnetic run in fifty ended in another state."}, "notes": ["The moments are spins alone, and a site's is that within a sphere whose radius is about 0.4 of its atom's shortest bond. That holds only a third to three quarters of a 4d or 5d ion's spin.", "The values with spin–orbit coupling rest on a further run, with no atom moved and the spins started along c. All the others leave it out.", "The magnetic orders were compared without spin–orbit coupling, which is strong on W, and can change which is lowest."], "caution": "Some of these results are doubtful; see the notes after them.", "structure": {"cell": {"a": 12.949, "b": 11.391, "c": 6.493, "beta": 95.33}, "sites": [["W", "4e", 0, 0.0942, 0.25], ["H", "8f", 0.1259, 0.4798, 0.4463], ["Br", "8f", 0.1091, 0.0786, 0.6083], ["Br", "8f", 0.1211, 0.2357, 0.1236], ["Br", "8f", 0.1298, 0.4084, 0.6305]], "relaxed_in": "r²SCAN+U+rVV10 (U = 3 eV on W)", "starting_structure": "a calculated one from the Alexandria database"}, "values": {"magnetic_order": "antiferromagnetic", "kind_of_order_is_decided_in_this_method": false, "net_moment_μB_per_formula_unit": 0.0, "site_moments_μB": {"W": [1.35, -1.35]}, "with_spin_orbit": {"sizes_of_spin_moments_μB": {"W": 1.32}}, "without_it_on_the_same_k_points": {"sizes_of_spin_moments_μB": {"W": 1.35}}, "list_of_orders": [{"order": "the ground state's order (spins opposed in none of the W–W pairs at 3.89 Å and all at 7.82 Å)", "energy_meV_per_magnetic_atom": -0.5}, {"order": "spins opposed in none of the W–W pairs at 3.89 Å and half at 7.82 Å", "energy_meV_per_magnetic_atom": -0.2}, {"order": "parallel spins", "energy_meV_per_magnetic_atom": 0}, {"order": "spins opposed in 1/4 of the W–W pairs at 3.89 Å and 3/4 at 7.82 Å", "energy_meV_per_magnetic_atom": 3.6}, {"order": "spins opposed in all of the W–W pairs at 3.89 Å and all at 7.82 Å", "energy_meV_per_magnetic_atom": 20}]}, "ground_state": {"method": "r²SCAN+U+rVV10", "program": "dft", "energy_above_hull_meV_per_atom": 15}, "notes_on_the_results": {"notes": ["By their coarse meshes of k-points, the list's energies can be several meV off.", "The magnetic order is undecided, since the lowest states are too close to rank with confidence. One of them has a net moment of 2.0 μB per formula unit, and the values are for another. Spins are parallel out to 6.49 Å, and opposed in all of the W–W pairs at 7.82 Å and in all at 8.30 Å. The spins form alternating (100) layers, 6.4 Å apart.", "This is the lowest state found from 16 collinear starts. The list's distances and energies, per W, are from rougher runs with fewer k-points, on the structure relaxed from parallel spins. With the full k-points, and relaxed only where that promised a gain, this state lies 0.5 meV per W below parallel spins. Relaxing this order promised next to no gain, so its structure is the one to which the parallel start relaxed. The list leaves out further states, from +7.3 up.", "The electrons with a U may settle in several states, and this is the lowest that a search found in this cell.", "A U works against bonds between atoms of Mo or W, and favours moments in their place. In our tests the U stretched the Mo–Mo pairs of four halides 0.6 to 0.7 Å beyond their measured lengths, which r²SCAN alone missed by 0.2 to 0.3. It stretched two other crystals' by 0.2, and left several as they were. In this crystal, atoms of Mo or W have moments, and their polyhedra share edges or faces. Not all such neighbours really bond. But if these do, their moments, their couplings and the gap may be false, and a form with shorter bonds may be more stable.", "The gap in r²SCAN+U+rVV10 may be too narrow, but a U on Mo or W can also open a gap in a crystal that is really a metal."]}}